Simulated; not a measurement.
{"formula": "HgF", "space_group": "I4/mmm", "property": "relaxed structure and ground state", "method": {"name": "r²SCANh", "program": "dft", "in_general": "The crystal is relaxed with density functional theory in a plane-wave PAW code, using r²SCANh, a hybrid of r²SCAN with a tenth of exact exchange, with spin. DFT starts from a learned potential's guess (PET-MAD or PET-OMat) where that lies near the starting structure, and from the starting structure too where the guess goes far. A few collinear magnetic orders are tried wherever a moment survives, and the relaxation keeps the starting symmetry unless such an order lowers it. All this is at 0 K, for perfectly ordered crystals, without zero-point energy, spin–orbit coupling, a Hubbard U or long-range dispersion forces. Here r²SCAN relaxes each crystal first and searches its magnetic orders. r²SCANh then relaxes it again on a coarser k-mesh, and its energy is corrected to the usual mesh by the change that r²SCAN shows between the two. That leaves an error of about 2 meV per atom in an insulator, and up to 20 in a metal. Where both functionals give a crystal no moments and a gap of over 0.15 eV, and r²SCAN shows that the coarser mesh displaces its structure, that is corrected in the same way."}, "values": {"volume_Å3_per_atom": 18.42, "density_g_per_cm3": 9.9, "formation_energy_eV_per_atom": -1.373, "band_gap_eV": 2.4, "least_direct_gap_eV": 3.65, "magnetic_order": "none"}, "structure": {"cell": {"a": 3.668, "c": 10.957}, "sites": [["Hg", "4e", 0, 0, 0.1155], ["F", "4e", 0, 0, 0.3104]], "relaxed_in": "r²SCANh", "starting_structure": "a measured one from the Crystallography Open Database", "before_relaxation": {"space_group": "I4/mmm", "cell": {"a": 3.66, "c": 10.9}, "sites": [["Hg", "4e", 0, 0, 0.111], ["F", "4e", 0, 0, 0.323]]}}, "measured": ["Measured at an unlisted temperature: a = 3.660 Å and c = 10.900 Å (Wyckoff, Crystal Structures, volume 1, 1963; COD 9008977). The relaxed volume is 1.0% larger. In the measured cell, the relaxed fractional coordinates put every atom within 0.14 Å of its measured place."], "notes_on_the_results": {"notes": ["Relaxed HgF: space group I4/mmm, 4 atoms in the primitive cell, 18.42 Å³ per atom, 9.90 g/cm³", "Neighbours: Hg has 5 F (1 at 2.13 and 4 at 2.72 Å) and 1 Hg at 2.53 Å. F has 5 Hg (1 at 2.13 and 4 at 2.72 Å).", "The strongest bonds, judged by their lengths, form separate Hg₂F₂ groups, and the shortest contact between those is Hg–F at 2.72 Å.", "Formation energy: −1.373 eV per atom, from bcc Hg (space group Im-3m; r²SCANh puts this form 12 meV per atom lower than α-Hg) and F₂ molecules.", "Magnetism: no moments.", "r²SCAN had relaxed the crystal to 18.48 Å³ per atom.", "Band gap (r²SCANh): 2.40 eV, indirect, from the zone-boundary point k = (0.5, 0.5, 0.5) to the zone-boundary point k = (0, 0, 1). The least direct gap is 3.65 eV, at the zone-boundary point k = (0, 0, 1). On this structure r²SCAN's gap is 1.89 eV, and its least direct gap is 3.00 eV. Here k is in the reciprocal axes of the conventional cell."]}, "run_times": {"this_calculation": ["r²SCAN single point, 3 runs (4 atoms): from 2 s (75 k-points) to 3 s (512 k-points) on 4 vCPUs (AMD EPYC), summing to 8 s.", "r²SCAN relaxation, 2 runs (4 atoms): 4 s (147 k-points, 7 steps) and 4 s (512 k-points, 2 steps) on 4 vCPUs (AMD EPYC).", "r²SCANh relaxation (4 atoms, 75 k-points, 6 steps): 10 s on 16 vCPUs (AMD EPYC).", "r²SCAN single point with band energies, 2 runs (4 atoms, 147 k-points): 3 s (bands at 87 k-points) and 5 s (bands at 13 k-points) on 4 vCPUs.", "r²SCANh single point with band energies (4 atoms, 147 k-points, bands at 3 k-points): 9 s on 16 vCPUs (AMD EPYC).", "Together these used 6.7 vCPU-minutes."]}}